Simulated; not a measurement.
{"formula": "BaCu2Si2O7", "space_group": "Pnma", "property": "effective masses", "method": {"name": "r²SCAN without spin–orbit coupling or phonons, as the bare bands' conductivity masses, averaged over each edge's carriers at 300 K", "program": "The DFT code and BoltzTraP2 26.3.1"}, "notes": ["A carrier's mass is the harmonic mean over directions.", "The distance to the next band is the least at one k-point, among the states within 0.1 eV of the edge.", "The moments are held in their order, which a real crystal may have lost at 300 K. Another order, even of nearly the same energy, can halve or double a heavy mass.", "Values are capped at 50 mₑ. A heavier mass is only rough, and the interpolation's noise can make it far too light.", "Coordinates of k are in the reciprocal axes of the conventional cell.", "The remaining notes are on the crystal's structure and ground state.", "r²SCAN can choose the wrong magnetic order, or give one to a crystal that really has none."], "caution": "Some of these results are doubtful; see the notes after them.", "structure": {"cell": {"a": 6.854, "b": 13.145, "c": 6.939}, "sites": [["Ba", "4c", 0.0109, 0.25, 0.0393], ["Cu", "8d", 0.2241, 0.5037, 0.7882], ["Si", "8d", 0.0001, 0.6341, 0.4774], ["O", "4c", 0.4044, 0.25, 0.9895], ["O", "8d", 0.0729, 0.1162, 0.7412], ["O", "8d", 0.1696, 0.1332, 0.3596], ["O", "8d", 0.1818, 0.5576, 0.5295]], "relaxed_in": "r²SCAN", "starting_structure": "a measured one from the Crystallography Open Database"}, "values": {"electron_mass_mₑ": 9.3, "electron_masses_by_direction_mₑ": {"along c": 3.8, "along a": 21, "along b": "over 50"}, "electron_density_of_states_mass_mₑ": 11, "effective_density_of_conduction_states_at_300_K_per_cm3": 9.4e+20, "conduction_bottom_at": "zone-boundary point k = (0, 0.5, 0.5)", "distance_to_the_next_conduction_band_of_its_spin_eV": 0.0, "hole_mass_mₑ": 12, "hole_masses_by_direction_mₑ": {"along b": 8.7, "along c": 9.7, "along a": 34}, "hole_density_of_states_mass_mₑ": 12, "effective_density_of_valence_states_at_300_K_per_cm3": 1.1e+21, "valence_top_at": "Γ", "distance_to_the_next_valence_band_of_its_spin_eV": 0.0}, "ground_state": {"method": "r²SCAN", "program": "dft", "energy_above_hull_meV_per_atom": 6, "magnetic_order": "antiferromagnetic"}, "notes_on_the_results": {"notes": ["Electrons, whose edge lies at the zone-boundary point k = (0, 0.5, 0.5): 3.80 mₑ along c, 21.4 along a and 74 along b, with a harmonic mean of 9.27. Their density-of-states mass, with all bands and valleys, is 11.2 mₑ. Two bands of one spin meet at the edge.", "HSE06 puts the conduction bottom at Γ, so the electrons' masses may differ from these.", "The gap of these bands, 1.81 eV, is well under HSE06's, 4.23, but HSE06 can overstate the gaps of such compounds, so either may be the nearer.", "The remaining notes are on the crystal's structure and ground state.", "Without a U, the gap in r²SCAN of a compound with moments on an open d shell can be several times too narrow."], "on_the_method": {"known_error": "We have no test on magnets or on bands as narrow as its electrons' and holes', whose masses depend strongly on the functional, and whose real carriers often hop as small polarons."}}, "run_times": {"this_property": ["r²SCAN single point with band energies, 9 runs (48 atoms, 64 k-points, spin-polarised): from 2.5 min (bands at 1 k-point) to 19 min (bands at 142 k-points) on 16 vCPUs, summing to 81 min.", "BoltzTraP2, band interpolation and Boltzmann transport (48 atoms, 16 bands, 198 irreducible k-points): 14 s on 4 vCPUs (Intel Xeon).", "Together these used 22 vCPU-hours."]}}